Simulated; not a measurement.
{"formula": "Ca2Sb", "space_group": "I4/mmm", "property": "point defect", "of": {"defect": "C on Sb's site"}, "method": {"name": "r²SCAN+rVV10 supercell at one k-point, searched from several starting structures in PBEsol, corrected for its size, and set against HSE06's band edges", "program": "VASP 6.6.1, with our DFT code for the band edges and the permittivity, and pydefect 0.10.1 for the correction", "known_error": "Twenty-four acceptors' levels were 0.26 eV from measured ones on average, and mostly too deep; formation energies were 0.5 eV off for Schottky and Frenkel pairs, nearly all in halides, and a like calculation of neutral oxygen vacancies was 0.8 eV off; those tests had no host whose gap r²SCAN closes."}, "notes": ["Charges from +1 to −1 were calculated, in a supercell of 48 atoms whose images lie 9.5 Å apart. There, at one mean-value k-point, away from Γ, VASP relaxed nine defect structures with PBEsol, and then, with r²SCAN+rVV10, the best at each charge that the defect held. A relaxation stops, often at its first step in the second functional, once it is predicted to gain under 4 meV more in the first or 8 meV in the second, and that gain is counted. One that runs out of steps may have up to 50 meV left. The size correction (after Kumagai and Oba) uses a static permittivity of 17 to 20 by axis, from our DFT code's perturbation theory with r²SCAN. That functional gives this crystal a direct gap of only 0.19 eV, so the permittivity is a rough one, from a coarse k-mesh that avoids the points of high symmetry.", "Only the nearest neighbours are listed, so longer bonds may be left out."], "caution": "Some of these results are doubtful; see the notes after them.", "structure": {"cell": {"a": 4.74, "c": 16.645}, "sites": [["Ca", "4c", 0, 0.5, 0], ["Ca", "4e", 0, 0, 0.1752], ["Sb", "4e", 0, 0, 0.3644]], "relaxed_in": "r²SCAN+rVV10", "starting_structure": "a calculated one from the Materials Project"}, "values": {"host_band_gap_eV": 0.43, "stable_charges": [0, -1], "further_charges_may_be_stable": true, "transition_levels": [{"charges": "0/-1", "above_valence_band_eV": null, "below_conduction_band_eV": null}], "formation_energy_with_fermi_level_at_valence_band_top_eV": {"0": null, "-1": 3.06}, "formation_energy_with_fermi_level_in_mid_gap_eV": 2.84, "growth_for_these_energies": {"favours_the_defect": "most", "chemical_potentials_from_elements_at_0_K_eV": {"C": -0.49, "Sb": -3.2}, "in_equilibrium_with": ["elemental Ca", "solid Ca₂C₃ from our own calculations"]}}, "ground_state": {"method": "r²SCAN+rVV10", "program": "our DFT code", "energy_above_hull_meV_per_atom": 0, "magnetic_order": "none"}, "notes_on_the_results": {"notes": ["Aligned by the mean electrostatic potential, HSE06's valence-band top lies 0.19 eV below r²SCAN+rVV10's, and its conduction-band bottom 0.17 eV above r²SCAN+rVV10's, whose gap is 0.07 eV with the supercell's settings. Spin–orbit coupling is left out, and may narrow that gap by up to a few tenths of an eV. Unless it is said below, a deep level stays put while those edges move, so its depth changes by that edge's shift.", "The level (0/−1) isn't settled: at a charge of 0, not every starting structure settled in the search for a distortion that traps its hole. It isn't known whether the defect can turn positive.", "At a charge of −1, it has 6 Ca at 2.55 to 2.80 Å, where Sb had 9 Ca at 3.15 to 3.42 Å (of which 3 Ca are now 3.93 to 4.33 Å away), and lies 0.8 Å off the site.", "These further numbers aren't settled. A state at a charge of 0 isn't counted, since a carrier might trap itself more deeply. If it is counted, then by r²SCAN+rVV10's own states, at 0 and −1, (0/−1) lies 0.12 eV above the valence-band top. A carrier in a wide orbital is counted from its band edge there, and moves with it from r²SCAN to HSE06. The energy of so spread a hole depends on the cell. At its one k-point, the perfect crystal's highest filled level lies 0.03 eV below the valence-band top.", "These numbers aren't settled, and are only for information. With the Fermi level at the valence-band top, the formation energy came out at 3.02 eV or less at a charge of 0. A bound isn't a run's energy, but that of the next charge with a weakly bound carrier added.", "The remaining notes are on the crystal's structure and ground state.", "In r²SCAN+rVV10, a gap as narrow as this crystal's is often half the real one, or less."]}, "run_times": {"this_property": ["Our DFT code, r²SCAN single point, 2 runs (6 atoms): 4 s (75 k-points) and 7 s (243 k-points) on 4 vCPUs (AMD EPYC).", "Our DFT code, r²SCAN single point with band energies, 2 runs (6 atoms, 147 k-points): 8 s (bands at 10 k-points) and 9 s (bands at 67 k-points) on 4 vCPUs (AMD EPYC).", "Our DFT code, HSE06 single point with band energies, 2 runs (6 atoms, 72 k-points): 44 s (bands at 2 k-points) and 61 s (bands at 3 k-points) on 16 vCPUs (Intel Xeon).", "Our DFT code, r²SCAN single point with band energies (6 atoms, 147 k-points, bands at 4 k-points): 11 s on 4 vCPUs (Intel Xeon).", "Our DFT code, r²SCAN DFPT permittivity and Born charges with their ground state (6 atoms, 75 k-points): 7.8 min on 4 vCPUs (Intel Xeon).", "Our DFT code, r²SCAN DFPT Γ-point phonons with their ground state (6 atoms, 75 k-points): 21 min on 4 vCPUs (Intel Xeon).", "pydefect, finite-size charge corrections, 7 runs: 3 to 4 s each on 4 vCPUs (AMD EPYC), summing to 22 s.", "Its runs, timed or not, include those on the perfect crystal, and any on an element, but not those behind its hull of competing phases."]}}